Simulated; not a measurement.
{"material": "amorphous Hf₅₇Al₄₃ oxynitride with 50% N", "nominal_atomic_percent": {"Al": 17.71, "Hf": 23.48, "N": 29.41, "O": 29.41}, "how_its_cells_were_made": "The learned potential PET-MAD-S 1.6 cooled 6 melts of about 102 atoms (starting temperature 4000 to 4500 K) at 88 to 99 K/ps, with its pressure corrected to DFT's, to 45% of their starting temperature, and then to 300 K in a few ps. VASP, in r²SCAN+rVV10 without spin, then relaxed each glass's atoms and volume at 0 K. Springs kept the hot anions from pairing. So fast a quench leaves more disorder than a real glass has, and the composition may really crystallise or unmix.", "cell": "Number 5 of 6. One cell's values scatter about the glass's.", "atoms_in_the_cell": {"Al": 18, "Hf": 24, "N": 30, "O": 30}, "structure": {"method": "A learned potential's quench, last relaxed in r²SCAN+rVV10 by our DFT code.", "cubic_cell_side_angstrom": 10.922, "positions_angstrom": {"Al": [[3.2, 7.66, 7.94], [6.86, 9.93, 4.45], [0.26, 2.69, 3.42], [5.7, 1.22, 6.27], [0.24, 9.02, 1.32], [4.68, 7.61, 10.83], [8.04, 8.64, 0.82], [4.1, 5.37, 2.44], [9.41, 5.01, 4.08], [7.54, 6.69, 5.9], [10.39, 2.74, 0.41], [6.0, 8.63, 6.45], [5.1, 2.57, 9.28], [2.09, 0.44, 2.92], [9.6, 10.56, 7.2], [2.87, 2.43, 5.23], [3.29, 2.8, 2.46], [6.5, 5.51, 9.82]], "Hf": [[0.9, 7.44, 9.67], [5.93, 4.24, 4.44], [7.1, 3.74, 7.59], [10.04, 4.94, 9.07], [2.58, 4.06, 7.52], [2.72, 9.59, 10.92], [5.4, 7.91, 2.94], [8.86, 7.9, 3.7], [1.99, 0.87, 8.14], [8.52, 2.22, 4.31], [10.38, 10.52, 4.48], [8.55, 0.3, 1.86], [10.85, 7.43, 6.45], [6.38, 3.13, 1.41], [3.65, 10.01, 5.42], [1.82, 7.82, 3.32], [8.42, 7.77, 8.93], [2.72, 2.15, 10.78], [10.56, 2.53, 6.77], [0.98, 5.36, 1.48], [5.43, 10.89, 1.3], [8.56, 5.83, 1.26], [3.4, 6.14, 5.18], [10.32, 0.07, 9.99]], "N": [[10.18, 3.46, 4.81], [5.32, 1.99, 0.13], [8.94, 7.3, 10.81], [3.24, 2.68, 8.89], [2.01, 2.21, 3.62], [9.23, 6.46, 5.26], [10.09, 1.23, 3.12], [8.49, 10.04, 3.66], [5.93, 10.37, 6.0], [2.43, 5.82, 3.05], [7.77, 4.17, 3.43], [6.82, 8.06, 4.8], [0.74, 5.51, 10.34], [10.09, 5.97, 2.6], [3.15, 7.85, 9.77], [1.72, 2.26, 6.63], [3.61, 8.37, 4.03], [4.87, 3.63, 2.68], [4.49, 9.13, 0.97], [5.67, 4.24, 8.9], [10.09, 9.21, 6.07], [9.32, 0.98, 5.87], [10.87, 0.68, 8.08], [3.65, 4.07, 5.58], [0.67, 9.42, 10.37], [0.79, 1.7, 10.48], [7.14, 10.2, 0.67], [5.09, 6.04, 3.96], [7.53, 7.49, 2.19], [10.15, 6.92, 8.34]], "O": [[1.22, 7.52, 1.25], [6.15, 7.23, 9.94], [5.62, 10.11, 3.21], [9.59, 9.68, 1.02], [1.76, 10.5, 4.44], [5.98, 1.87, 7.88], [4.7, 6.55, 1.33], [2.79, 10.33, 7.14], [3.37, 1.08, 1.78], [4.14, 1.18, 5.33], [1.47, 7.93, 7.74], [9.06, 3.3, 7.96], [9.38, 4.14, 10.88], [3.18, 5.99, 7.31], [8.93, 9.82, 8.73], [1.67, 10.01, 1.86], [6.77, 5.13, 6.15], [2.67, 3.78, 1.11], [0.53, 4.33, 7.68], [6.84, 4.87, 0.53], [0.14, 3.49, 1.87], [4.3, 8.21, 6.64], [3.14, 0.25, 9.9], [7.12, 1.58, 2.57], [9.21, 1.42, 0.28], [7.98, 5.51, 8.78], [10.78, 8.75, 3.21], [1.44, 7.03, 5.16], [7.12, 7.66, 7.35], [6.73, 2.49, 5.51]]}}, "density": {"method": "The volume that VASP's r²SCAN+rVV10 gave after the learned potential's quench.", "known_error": "It was 4% from the measured density (root mean square) in 45 oxide glasses and dense films.", "g_per_cm3": 7.23}, "thermal_conductivity": {"method": "Calculated by the harmonic theory of Allen and Feldman, in r²SCAN+rVV10 without spin, by our plane-wave PAW DFT code. That relaxed the cell's atoms again at its volume, to 0.003 eV/Å, and found its force constants by perturbation theory, at 500 eV and Γ. They were interpolated to 4×4×4 wavevectors, with the long-ranged forces of the Born charges. A mode's diffusivity sums its couplings to the others by the heat flux, and we gave that sum's delta function a Gaussian's standard deviation of 1.3 meV, which is four spacings of the lower half of the modes. The modes have Bose–Einstein statistics, and the structure is frozen at every temperature. Anharmonicity, the long free paths of sound waves, any electrons' heat and a film's interfaces are left out.", "known_error": "It usually reads low, and it failed its check on films. For about 55 bulk oxide glasses at room temperature, it gave a median 0.8 of the measured value, and 0.65 to 1.1 for eight in ten. About a quarter of those were measured as diffusivities, which we multiplied by our own heat capacities. For 19 oxide and nitride films the median was 0.8 too, but that range was 0.5 to 1.6, and it predicted the changes between one laboratory's films no better than assuming none. In–Zn and In–Ga–Zn oxides read 0.45 to 0.75, and no oxide of Hf or Zr could be checked. Other temperatures are nearly unchecked, and the cold values can be much lower still, as Si₃N₄'s was at 100 K.", "at_300_k_w_per_m_k": 0.742, "along_x_y_and_z_at_300_k_w_per_m_k": [0.689, 0.799, 0.739], "by_temperature_w_per_m_k": {"100 K": 0.329, "150 K": 0.469, "200 K": 0.584, "250 K": 0.674, "300 K": 0.742, "400 K": 0.832, "500 K": 0.884, "600 K": 0.916}}, "dielectric_response": {"method": "Perturbation theory in r²SCAN+rVV10 by our DFT code, on a shifted 2×2×2 mesh, with the ions' part from the harmonic modes at Γ. One soft mode can dominate that part in a cell.", "known_error": "These weren't themselves checked against measurements. In 356 oxide cells both constants were a median 2% above those of a method in VASP, whose static constant erred by about 25% against measured oxides. That one was 1.6 to 1.8 times too high for five of nine films with much La or Zr, and only 0.4 to 0.6 of the four highest measured constants, those of Nb₂O₅, SrTa₂O₆, LaLuO₃ and a bismuth borate.", "electronic_dielectric_constant": 4.8, "static_dielectric_constant": 19.1, "mean_born_charges_e": {"Al": 2.72, "Hf": 4.61, "N": -2.93, "O": -2.39}}, "run_times": ["r²SCAN+rVV10 relaxation, perturbation theory with a field and Allen–Feldman sums in our DFT code (102 atoms): 754 s on 16 vCPUs (AMD EPYC)."]}